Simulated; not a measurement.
{"material": "YC₂ on Si(001)", "family": "metallic compounds on silicon and germanium", "design": {"semiconductor": "Si", "face": "(001)", "contact": "YC2"}, "name": "YC₂ on Si(001)", "semiconductor": "Si", "semiconductor_face": "(001)", "contact": "YC2", "contact_structure": "relaxed from COD 1532420", "contact_space_group": "I4/mmm", "spin": "none, so any magnetic order is left out", "terminating_element": null, "segregated_element": null, "method": "Periodic cells of alternating semiconductor and contact, each with two interfaces and its own orientation of the contact, which takes the strain. The learned potential PET-MAD chose each cell's endings and arrangement. Our DFT code then relaxed all but the semiconductor's middle in r²SCAN (PAW, 480 eV). A barrier joins r²SCAN's Fermi level to the bulk's HSE06 band edges through the electrostatic potential in that middle, with spin–orbit coupling in the valence edge. It and the interface energy are means of the cell's two interfaces. The interface energy is against the bulk semiconductor and the strained contact, whose strain energy is the learned potential's, at the chemical potentials given, and against the pure element for any added atoms. A relaxation has settled once its forces are under 0.12 eV/Å and the next step promises under 0.03 eV, or once they are under 0.35 eV/Å and two steps have gained under 0.03 eV.", "check_against_measurements": {"summary": "This method failed its comparison with measurements on such contacts. Against published barriers of 12 compound contacts on Si and Ge, half of them sputtered nitrides and most with one reading, it was 0.30 eV off (root mean square). The difference between two contacts was 0.36 eV off, which is worse than the 0.26 eV of predicting none, and had the right sign in only 7 of 18 pairs that differ by 0.2 eV or more. Three of the nitrides, including the worst miss, had an amorphous layer at the interface, which the calculation lacks, but it fails without them too. SiGe and interface energies are unchecked. So these values are this method's, and aren't known to be a real contact's.", "properties": {}}, "notes": ["a negative interface energy may mean that the two crystals gain by reacting, or may come from a free chemical potential's being put in the middle of its range. The barrier is that of the arrangements found, and another search could give a different one", "every interface is clean and at 0 K; the search lets the outer 3 to 4 Å of each crystal mix, which for a reactive metal can take up most or all of the contact, as that may be only 11 Å thick", "the search is short and can miss the lowest arrangement, and the barriers have no image lowering or band bending", "the k-mesh is shifted to leave out the zone's centre, so states at a band's very edge aren't sampled; a negative barrier means that the Fermi level lies in the band, and its size is rough", "VASP supplied the band edges' small steps from the k-mesh to the true extrema, and the spin–orbit shift"], "caution": "Some of these results are doubtful; see the notes after them.", "electron_barrier_eV": 0.14, "hole_barrier_eV": 0.98, "hse06_band_gap_eV": 1.12, "interface_energy_J_per_m2": 0.09, "values_are": "means over the cells", "cells_without_a_result": 0, "barrier_standard_error_eV": 0.1, "barrier_standard_error_is": "from the 0.14 eV by which such a contact's cells usually scatter", "chemical_potentials_against_the_elements_eV": {"Si": 0.0, "Y": -0.67, "C": -0.34}, "cells": [{"contact_face": "(001)", "contact_strains_percent": [4.6, 4.6], "area_angstrom2": 59.2, "formula": "C28Si68Y20", "electron_barrier_eV": 0.08, "hole_barrier_eV": 1.04, "interface_energy_J_per_m2": -0.18, "k_mesh": [4, 4, 1], "largest_force_eV_per_angstrom": 0.053, "relaxation_settled": true, "thickest_mixed_layer_angstrom": 0.0, "contact_atoms": 48, "contact_atoms_over_3.6_angstrom_from_the_semiconductors": 36, "structure_from_the_learned_potential": {"lattice_angstrom": [[7.693, 0.0, 0.0], [0.0, 7.693, 0.0], [3.832, 0.046, 36.433]], "species": ["Y", "Y", "Y", "Y", "C", "C", "C", "C", "C", "C", "Y", "Y", "Y", "Y", "Si", "Si", "Si", "Si", "Si", "Si", "Si", "Si", "Si", "Si", "Si", "Si", "Si", "Si", "Si", "Si", "Si", "Si", "Si", "Si", "Si", "Si", "Si", "Si", "Si", "Si", "Si", "Si", "Si", "Si", "Si", "Si", "Si", "Si", "Si", "Si", "Si", "Si", "Si", "Si", "Si", "Si", "Si", "Si", "Si", "Si", "Si", "Si", "Si", "Si", "Si", "Si", "Si", "Si", "Si", "Si", "Si", "Si", "Si", "Si", "Si", "Si", "Si", "Si", "Si", "Si", "Si", "Si", "Y", "Y", "Y", "Y", "C", "C", "C", "C", "C", "C", "Y", "Y", "Y", "Y", "C", "C", "C", "C", "C", "C", "C", "C", "Y", "Y", "Y", "Y", "C", "C", "C", "C", "C", "C", "C", "C"], "cartesian_positions_angstrom": [[3.855, 1.916, -14.649], [0.008, 1.917, -14.649], [0.004, 5.763, -14.33], [3.85, 5.763, -14.33], [5.775, 3.775, -13.856], [1.929, 3.775, -13.856], [5.773, 0.074, -13.858], [1.927, 0.074, -13.858], [7.694, 5.775, -11.86], [3.848, 5.774, -11.86], [1.93, 4.041, -11.54], [5.776, 4.041, -11.54], [5.773, 7.502, -11.541], [1.926, 7.502, -11.541], [7.698, 1.926, -10.446], [3.851, 1.925, -10.446], [3.854, 5.771, -10.037], [7.7, 5.77, -10.037], [1.929, 1.926, -8.977], [5.776, 1.926, -8.977], [5.777, 5.775, -8.724], [1.93, 5.775, -8.724], [5.774, 0.072, -7.476], [5.77, 3.783, -7.479], [1.924, 3.783, -7.479], [1.927, 0.072, -7.476], [3.847, 3.83, -6.123], [3.85, 0.018, -6.122], [0.0, 3.83, -6.124], [0.004, 0.018, -6.122], [3.846, 5.77, -4.76], [3.846, 1.923, -4.76], [0.0, 5.77, -4.76], [0.0, 1.923, -4.76], [5.77, 1.923, -3.4], [5.77, 5.77, -3.4], [1.923, 1.923, -3.4], [1.923, 5.77, -3.4], [5.77, 3.846, -2.04], [5.77, 7.693, -2.04], [1.923, 3.846, -2.04], [1.923, 7.693, -2.04], [0.0, 0.0, -0.68], [0.0, 3.846, -0.68], [3.846, 0.0, -0.68], [3.846, 3.846, -0.68], [0.0, 1.923, 0.68], [0.0, 5.77, 0.68], [3.846, 1.923, 0.68], [3.846, 5.77, 0.68], [1.923, 5.77, 2.04], [1.923, 1.923, 2.04], [5.77, 5.77, 2.04], [5.77, 1.923, 2.04], [1.923, 7.693, 3.4], [1.923, 3.846, 3.4], [5.77, 7.693, 3.4], [5.77, 3.846, 3.4], [3.846, 3.846, 4.76], [3.846, 0.0, 4.76], [0.0, 3.846, 4.76], [0.0, 0.0, 4.76], [3.844, 5.769, 6.094], [3.844, 1.923, 6.149], [7.69, 5.769, 6.094], [7.69, 1.923, 6.148], [5.767, 5.764, 7.433], [1.92, 5.764, 7.432], [1.92, 1.917, 7.533], [5.767, 1.917, 7.534], [5.766, 7.628, 8.838], [5.765, 3.898, 8.838], [1.92, 7.628, 8.838], [1.919, 3.897, 8.838], [3.842, 7.52, 10.215], [3.841, 4.005, 10.215], [7.689, 7.52, 10.215], [7.688, 4.005, 10.215], [3.839, 1.915, 11.335], [7.684, 1.915, 11.335], [3.837, 5.762, 11.868], [7.683, 5.762, 11.867], [1.914, 3.635, 12.86], [5.761, 3.635, 12.86], [1.916, 0.194, 12.86], [5.763, 0.194, 12.86], [-0.003, 1.913, 13.175], [3.843, 1.913, 13.175], [5.763, 3.906, 15.182], [1.917, 3.906, 15.182], [1.916, 7.612, 15.18], [5.762, 7.613, 15.18], [3.84, 1.917, 15.647], [-0.006, 1.917, 15.647], [3.845, 5.766, 15.961], [-0.002, 5.766, 15.961], [1.921, 3.921, 16.475], [1.92, -0.061, 16.474], [5.767, 3.921, 16.475], [5.766, -0.061, 16.474], [-0.004, 5.782, 18.334], [-0.006, 1.934, 18.122], [3.842, 5.782, 18.334], [3.841, 1.934, 18.122], [5.766, 0.017, 18.875], [5.765, 3.864, 18.877], [1.92, 0.017, 18.875], [1.919, 3.864, 18.877], [-0.006, 5.798, 19.626], [-0.005, 1.95, 19.414], [3.841, 5.798, 19.626], [3.842, 1.95, 19.414], [5.766, 0.104, 21.28], [5.763, 3.808, 21.281], [1.919, 0.104, 21.28], [1.917, 3.808, 21.281]]}, "structure_relaxed_in_r2scan": {"lattice_angstrom": [[7.693, 0.0, 0.0], [0.0, 7.693, 0.0], [3.84, 0.027, 36.49]], "species": ["Y", "Y", "Y", "Y", "C", "C", "C", "C", "C", "C", "Y", "Y", "Y", "Y", "Si", "Si", "Si", "Si", "Si", "Si", "Si", "Si", "Si", "Si", "Si", "Si", "Si", "Si", "Si", "Si", "Si", "Si", "Si", "Si", "Si", "Si", "Si", "Si", "Si", "Si", "Si", "Si", "Si", "Si", "Si", "Si", "Si", "Si", "Si", "Si", "Si", "Si", "Si", "Si", "Si", "Si", "Si", "Si", "Si", "Si", "Si", "Si", "Si", "Si", "Si", "Si", "Si", "Si", "Si", "Si", "Si", "Si", "Si", "Si", "Si", "Si", "Si", "Si", "Si", "Si", "Si", "Si", "Y", "Y", "Y", "Y", "C", "C", "C", "C", "C", "C", "Y", "Y", "Y", "Y", "C", "C", "C", "C", "C", "C", "C", "C", "Y", "Y", "Y", "Y", "C", "C", "C", "C", "C", "C", "C", "C"], "cartesian_positions_angstrom": [[3.852, 1.921, -14.662], [0.006, 1.921, -14.662], [0.004, 5.769, -14.384], [3.85, 5.769, -14.384], [5.774, 3.761, -13.908], [1.928, 3.761, -13.908], [5.774, 0.084, -13.909], [1.928, 0.084, -13.909], [7.697, 5.771, -11.922], [3.85, 5.77, -11.922], [1.928, 4.024, -11.602], [5.774, 4.024, -11.602], [5.774, 7.516, -11.603], [1.927, 7.516, -11.603], [7.696, 1.923, -10.418], [3.85, 1.923, -10.418], [3.85, 5.768, -10.107], [7.697, 5.768, -10.107], [1.927, 1.923, -8.971], [5.774, 1.923, -8.971], [5.773, 5.771, -8.758], [1.927, 5.771, -8.758], [5.771, 0.059, -7.487], [5.772, 3.79, -7.488], [1.925, 3.79, -7.488], [1.925, 0.059, -7.487], [3.848, 3.832, -6.125], [3.848, 0.015, -6.124], [0.002, 3.832, -6.125], [0.001, 0.015, -6.124], [3.846, 5.77, -4.76], [3.846, 1.923, -4.76], [0.0, 5.77, -4.76], [0.0, 1.923, -4.76], [5.77, 1.923, -3.4], [5.77, 5.77, -3.4], [1.923, 1.923, -3.4], [1.923, 5.77, -3.4], [5.77, 3.846, -2.04], [5.77, 7.693, -2.04], [1.923, 3.846, -2.04], [1.923, 7.693, -2.04], [0.0, 0.0, -0.68], [0.0, 3.846, -0.68], [3.846, 0.0, -0.68], [3.846, 3.846, -0.68], [0.0, 1.923, 0.68], [0.0, 5.77, 0.68], [3.846, 1.923, 0.68], [3.846, 5.77, 0.68], [1.923, 5.77, 2.04], [1.923, 1.923, 2.04], [5.77, 5.77, 2.04], [5.77, 1.923, 2.04], [1.923, 7.693, 3.4], [1.923, 3.846, 3.4], [5.77, 7.693, 3.4], [5.77, 3.846, 3.4], [3.846, 3.846, 4.76], [3.846, 0.0, 4.76], [0.0, 3.846, 4.76], [0.0, 0.0, 4.76], [3.846, 5.769, 6.089], [3.846, 1.923, 6.154], [7.692, 5.769, 6.089], [7.692, 1.923, 6.154], [5.769, 5.767, 7.427], [1.922, 5.767, 7.427], [1.922, 1.921, 7.543], [5.769, 1.921, 7.543], [5.768, 7.628, 8.849], [5.768, 3.906, 8.849], [1.922, 7.628, 8.849], [1.922, 3.906, 8.849], [3.845, 7.53, 10.228], [3.845, 4.004, 10.228], [7.691, 7.53, 10.228], [7.691, 4.004, 10.228], [3.842, 1.92, 11.375], [7.688, 1.92, 11.375], [3.843, 5.767, 11.854], [7.689, 5.767, 11.854], [1.919, 3.64, 12.888], [5.765, 3.64, 12.888], [1.919, 0.2, 12.889], [5.766, 0.2, 12.889], [-0.003, 1.921, 13.212], [3.843, 1.921, 13.212], [5.766, 3.906, 15.208], [1.92, 3.906, 15.208], [1.92, 7.628, 15.205], [5.766, 7.628, 15.205], [3.842, 1.92, 15.661], [-0.004, 1.92, 15.661], [3.844, 5.774, 15.96], [-0.002, 5.774, 15.96], [1.92, 3.903, 16.503], [1.92, -0.048, 16.502], [5.766, 3.903, 16.503], [5.766, -0.048, 16.502], [-0.003, 5.782, 18.33], [-0.004, 1.936, 18.15], [3.843, 5.782, 18.33], [3.843, 1.936, 18.15], [5.767, -0.0, 18.886], [5.767, 3.88, 18.888], [1.92, -0.0, 18.886], [1.921, 3.88, 18.888], [-0.004, 5.789, 19.625], [-0.003, 1.943, 19.443], [3.842, 5.789, 19.625], [3.844, 1.943, 19.443], [5.766, 0.075, 21.284], [5.766, 3.819, 21.285], [1.92, 0.075, 21.284], [1.92, 3.819, 21.285]]}}, {"contact_face": "(101)", "contact_strains_percent": [0.8, -1.4], "area_angstrom2": 118.4, "formula": "C72Si128Y48", "electron_barrier_eV": 0.21, "hole_barrier_eV": 0.91, "interface_energy_J_per_m2": 0.36, "rough_electron_barriers_at_the_semiconductors_upper_and_lower_faces_from_the_field_in_its_middle_eV": [0.31, 0.1], "depth_of_the_deepest_atom_whose_bonding_differs_from_the_bulks_angstrom": 4.0, "k_mesh": [4, 4, 1], "largest_force_eV_per_angstrom": 0.072, "relaxation_settled": true, "thickest_mixed_layer_angstrom": 1.4, "contact_atoms": 120, "contact_atoms_over_3.6_angstrom_from_the_semiconductors": 94, "structure_from_the_learned_potential": {"lattice_angstrom": [[-7.693, 7.693, 0.0], [-3.846, -11.539, 0.0], [-1.183, -2.777, 37.583]], "species": ["Y", "Y", "Y", "Y", "Y", "Y", "Y", "Y", "Y", "C", "C", "C", "C", "C", "C", "C", "C", "C", "C", "C", "C", "C", "C", "C", "C", "C", "C", "Y", "Y", "Y", "Y", "Y", "Y", "Y", "Y", "Y", "Si", "Si", "Si", "Si", "Si", "Si", "Si", "Si", "Y", "Y", "Si", "Si", "Si", "Si", "Si", "Si", "Si", "Si", "Si", "Si", "Si", "Si", "Si", "Si", "Si", "Si", "Si", "Si", "Si", "Si", "Si", "Si", "Si", "Si", "Si", "Si", "Si", "Si", "Si", "Si", "Si", "Si", "Si", "Si", "Si", "Si", "Si", "Si", "Si", "Si", "Si", "Si", "Si", "Si", "Si", "Si", "Si", "Si", "Si", "Si", "Si", "Si", "Si", "Si", "Si", "Si", "Si", "Si", "Si", "Si", "Si", "Si", "Si", "Si", "Si", "Si", "Si", "Si", "Si", "Si", "Si", "Si", "Si", "Si", "Si", "Si", "Si", "Si", "Si", "Si", "Si", "Si", "Si", "Si", "Si", "Si", "Si", "Si", "Si", "Si", "Si", "Si", "Si", "Si", "Si", "Si", "Si", "Si", "Si", "Si", "Si", "Si", "Si", "Si", "Si", "Si", "Si", "Si", "Si", "Si", "Si", "Si", "Y", "Si", "Si", "Si", "Si", "Si", "Si", "Si", "Si", "Y", "Y", "Y", "Y", "Y", "Y", "Y", "Y", "Y", "C", "C", "C", "C", "C", "C", "C", "C", "C", "C", "C", "C", "C", "C", "C", "C", "C", "C", "Y", "Y", "Y", "Y", "Y", "Y", "Y", "Y", "Y", "C", "C", "C", "C", "C", "C", "C", "C", "C", "C", "C", "C", "C", "C", "C", "C", "C", "C", "Y", "Y", "Y", "Y", "Y", "Y", "Y", "Y", "Y", "C", "C", "C", "C", "C", "C", "C", "C", "C", "C", "C", "C", "C", "C", "C", "C", "C", "C"], "cartesian_positions_angstrom": [[-8.88, -4.472, -15.618], [-5.03, -3.216, -15.633], [-6.301, -7.074, -15.604], [-2.456, -5.762, -15.585], [-3.716, -9.576, -15.601], [-1.147, -1.892, -15.591], [-3.674, 0.684, -15.579], [-6.304, 3.203, -15.552], [-7.593, -0.611, -15.577], [-6.528, -4.731, -14.487], [-2.648, -3.403, -14.465], [-5.214, -0.776, -14.418], [-9.11, -2.093, -14.418], [-3.938, -7.238, -14.394], [-1.31, 0.482, -14.397], [-6.482, 5.608, -14.376], [-3.93, 2.994, -14.35], [-7.78, 1.7, -14.336], [-6.031, -1.603, -13.815], [-7.308, -5.531, -13.781], [-3.451, -4.187, -13.759], [-7.266, 4.791, -13.724], [-4.73, -8.004, -13.675], [-9.866, -2.883, -13.673], [-2.083, -0.32, -13.687], [-4.727, 2.234, -13.65], [-8.558, 0.921, -13.622], [-7.484, -3.151, -12.822], [-3.614, -1.803, -12.833], [-8.761, 3.356, -12.703], [-4.956, -5.598, -12.734], [-10.094, -0.55, -12.625], [-7.458, 7.186, -12.625], [-2.288, 2.013, -12.598], [-4.878, 4.632, -12.552], [-6.152, 0.782, -12.5], [-5.743, -1.855, -10.939], [-4.021, 2.45, -10.384], [-7.628, 5.054, -10.312], [-7.682, -5.1, -10.287], [-3.933, -9.086, -10.255], [-3.712, -6.544, -10.231], [-7.611, 2.502, -10.225], [-7.858, -2.645, -9.996], [-3.853, -3.713, -9.622], [-3.915, -0.218, -9.545], [-5.798, -5.851, -8.986], [-9.583, -5.804, -8.992], [-5.873, -9.448, -8.984], [-1.726, -1.972, -8.894], [-9.498, 1.862, -8.895], [-5.777, 2.093, -8.854], [-9.784, -1.914, -8.862], [-6.056, -1.991, -8.611], [-1.827, 0.042, -7.573], [-9.706, -3.891, -7.567], [-9.568, -0.017, -7.482], [-5.814, -7.66, -7.472], [-1.884, -3.87, -7.46], [-5.696, 3.939, -7.445], [-5.837, 0.075, -7.449], [-5.75, -3.986, -7.422], [-3.839, -7.683, -6.15], [-3.814, -3.856, -6.1], [-3.812, -0.006, -6.178], [-7.754, -3.875, -6.158], [-7.714, 0.011, -6.074], [-7.648, 3.849, -6.121], [-3.841, -11.528, -6.111], [-3.829, 3.857, -6.076], [-3.846, -5.77, -4.76], [-3.846, -1.923, -4.76], [-3.846, 1.923, -4.76], [-7.693, -1.923, -4.76], [-7.693, 1.923, -4.76], [-7.693, 5.77, -4.76], [-3.846, -9.616, -4.76], [-7.693, -5.77, -4.76], [-9.616, -1.923, -3.4], [-1.923, -5.77, -3.4], [-1.923, -1.923, -3.4], [-5.77, -5.77, -3.4], [-5.77, -1.923, -3.4], [-5.77, 1.923, -3.4], [-9.616, -5.77, -3.4], [-5.77, -9.616, -3.4], [-9.616, 0.0, -2.04], [-1.923, -3.846, -2.04], [-1.923, 0.0, -2.04], [-5.77, -3.846, -2.04], [-5.77, 0.0, -2.04], [-5.77, 3.846, -2.04], [-9.616, -3.846, -2.04], [-5.77, -7.693, -2.04], [-7.693, -3.846, -0.68], [-7.693, 0.0, -0.68], [-7.693, 3.846, -0.68], [-3.846, -7.693, -0.68], [-3.846, -3.846, -0.68], [-3.846, 0.0, -0.68], [-3.846, 3.846, -0.68], [-3.846, -11.539, -0.68], [-7.693, -1.923, 0.68], [-7.693, 1.923, 0.68], [-7.693, 5.77, 0.68], [-3.846, -5.77, 0.68], [-3.846, -1.923, 0.68], [-3.846, 1.923, 0.68], [-7.693, -5.77, 0.68], [-3.846, -9.616, 0.68], [-5.77, -5.77, 2.04], [-5.77, -1.923, 2.04], [-5.77, 1.923, 2.04], [-9.616, -1.923, 2.04], [-9.616, 1.923, 2.04], [-1.923, -1.923, 2.04], [-5.77, -9.616, 2.04], [-5.77, 5.77, 2.04], [-5.77, -3.846, 3.4], [-5.77, 0.0, 3.4], [-5.77, 3.846, 3.4], [-9.616, 0.0, 3.4], [-1.923, -3.846, 3.4], [-1.923, 0.0, 3.4], [-5.77, -7.693, 3.4], [-9.616, -3.846, 3.4], [-3.846, -7.693, 4.76], [-3.846, -3.846, 4.76], [-3.846, 0.0, 4.76], [-7.693, -3.846, 4.76], [-7.693, 0.0, 4.76], [-7.693, 3.846, 4.76], [-3.846, -11.539, 4.76], [-7.693, -7.693, 4.76], [-3.788, -5.762, 6.113], [-3.932, -1.936, 6.12], [-3.885, 1.909, 6.151], [-7.716, -1.931, 6.132], [-7.699, 1.935, 6.16], [-7.681, 5.772, 6.054], [-3.832, -9.626, 6.175], [-7.614, -5.754, 6.074], [-5.721, 5.746, 7.317], [-1.933, -1.954, 7.328], [-5.687, -5.706, 7.444], [-1.953, 1.902, 7.528], [-5.792, 1.874, 7.556], [-5.861, -1.972, 7.546], [-1.93, -5.682, 7.563], [-9.578, -1.907, 7.592], [-5.713, 3.905, 8.746], [-1.982, -0.175, 8.797], [-5.831, -7.581, 8.829], [-9.475, -4.066, 8.871], [-5.961, -0.072, 8.917], [-1.917, -3.688, 8.894], [-5.698, -3.884, 8.978], [-9.66, 0.186, 9.046], [-3.784, -9.761, 9.643], [-3.942, -0.482, 10.055], [-7.571, 4.352, 10.085], [-7.649, 6.765, 10.122], [-7.718, -7.164, 10.153], [-7.606, -4.618, 10.274], [-4.095, -7.075, 10.311], [-3.777, -3.033, 10.276], [-7.804, -0.123, 10.45], [-5.124, -4.94, 12.36], [-6.405, -8.737, 12.502], [-7.795, -2.444, 12.519], [-6.447, 1.483, 12.532], [-1.402, -3.6, 12.551], [-9.042, -6.167, 12.563], [-2.524, -7.557, 12.576], [-3.861, -1.147, 12.749], [-3.921, -11.345, 12.85], [-6.59, -6.388, 13.545], [-2.809, -5.163, 13.549], [-4.048, 1.347, 13.582], [-6.648, 3.866, 13.604], [-5.422, -2.619, 13.616], [-9.221, -3.847, 13.679], [-7.841, 0.019, 13.683], [-4.061, -8.932, 13.697], [-1.53, -1.318, 13.743], [-7.38, -7.146, 14.268], [-7.448, 3.076, 14.276], [-3.578, -5.915, 14.293], [-4.826, 0.552, 14.296], [-6.188, -3.412, 14.308], [-8.641, -0.787, 14.337], [-4.88, -9.688, 14.399], [-9.978, -4.64, 14.414], [-2.322, -2.144, 14.416], [-5.039, 2.892, 15.477], [-3.826, -3.614, 15.52], [-6.305, -0.965, 15.507], [-8.896, 1.59, 15.508], [-7.645, 5.397, 15.538], [-5.054, -7.376, 15.53], [-7.649, -4.858, 15.544], [-2.506, 0.306, 15.548], [-10.152, -2.232, 15.563], [-5.299, -5.066, 16.872], [-2.72, 2.679, 16.85], [-2.691, -7.588, 16.852], [-3.994, -1.199, 16.849], [-0.134, 0.108, 16.857], [-7.803, -2.463, 16.853], [-1.432, -3.788, 16.862], [-5.273, 5.189, 16.863], [-6.539, 1.392, 16.818], [-6.081, -5.841, 17.532], [-3.498, 1.875, 17.482], [-3.48, -8.368, 17.502], [-4.768, -2.0, 17.49], [-0.923, -0.697, 17.476], [-8.594, -3.251, 17.49], [-2.233, -4.564, 17.498], [-6.069, 4.412, 17.504], [-7.314, 0.604, 17.476], [-2.418, -2.198, 18.741], [-3.714, -6.05, 18.777], [-7.56, 2.923, 18.757], [-4.981, -9.872, 18.744], [-8.803, -0.891, 18.756], [-4.984, 0.369, 18.744], [-10.109, -4.747, 18.741], [-6.263, -3.473, 18.768], [-7.575, -7.345, 18.768], [-3.912, -3.682, 20.03], [-5.208, -7.55, 20.025], [-9.047, 1.435, 20.032], [-2.626, 0.156, 19.984], [-10.314, -2.392, 19.998], [-6.47, -1.124, 20.031], [-7.77, 5.301, 19.999], [-7.776, -4.958, 20.017], [-5.226, 2.695, 20.023], [-4.709, -4.466, 20.664], [-5.995, -8.353, 20.649], [-9.822, 0.636, 20.673], [-3.408, -0.623, 20.642], [-11.11, -3.172, 20.634], [-7.261, -1.901, 20.68], [-8.546, 4.505, 20.643], [-8.569, -5.752, 20.639], [-6.005, 1.909, 20.679]]}, "structure_relaxed_in_r2scan": {"lattice_angstrom": [[-7.693, 7.693, 0.0], [-3.846, -11.539, 0.0], [-1.163, -2.782, 37.558]], "species": ["Y", "Y", "Y", "Y", "Y", "Y", "Y", "Y", "Y", "C", "C", "C", "C", "C", "C", "C", "C", "C", "C", "C", "C", "C", "C", "C", "C", "C", "C", "Y", "Y", "Y", "Y", "Y", "Y", "Y", "Y", "Y", "Si", "Si", "Si", "Si", "Si", "Si", "Si", "Si", "Y", "Y", "Si", "Si", "Si", "Si", "Si", "Si", "Si", "Si", "Si", "Si", "Si", "Si", "Si", "Si", "Si", "Si", "Si", "Si", "Si", "Si", "Si", "Si", "Si", "Si", "Si", "Si", "Si", "Si", "Si", "Si", "Si", "Si", "Si", "Si", "Si", "Si", "Si", "Si", "Si", "Si", "Si", "Si", "Si", "Si", "Si", "Si", "Si", "Si", "Si", "Si", "Si", "Si", "Si", "Si", "Si", "Si", "Si", "Si", "Si", "Si", "Si", "Si", "Si", "Si", "Si", "Si", "Si", "Si", "Si", "Si", "Si", "Si", "Si", "Si", "Si", "Si", "Si", "Si", "Si", "Si", "Si", "Si", "Si", "Si", "Si", "Si", "Si", "Si", "Si", "Si", "Si", "Si", "Si", "Si", "Si", "Si", "Si", "Si", "Si", "Si", "Si", "Si", "Si", "Si", "Si", "Si", "Si", "Si", "Si", "Si", "Si", "Si", "Y", "Si", "Si", "Si", "Si", "Si", "Si", "Si", "Si", "Y", "Y", "Y", "Y", "Y", "Y", "Y", "Y", "Y", "C", "C", "C", "C", "C", "C", "C", "C", "C", "C", "C", "C", "C", "C", "C", "C", "C", "C", "Y", "Y", "Y", "Y", "Y", "Y", "Y", "Y", "Y", "C", "C", "C", "C", "C", "C", "C", "C", "C", "C", "C", "C", "C", "C", "C", "C", "C", "C", "Y", "Y", "Y", "Y", "Y", "Y", "Y", "Y", "Y", "C", "C", "C", "C", "C", "C", "C", "C", "C", "C", "C", "C", "C", "C", "C", "C", "C", "C"], "cartesian_positions_angstrom": [[-8.885, -4.472, -15.604], [-5.034, -3.208, -15.632], [-6.313, -7.062, -15.605], [-2.46, -5.754, -15.575], [-3.724, -9.587, -15.594], [-1.171, -1.882, -15.582], [-3.679, 0.676, -15.571], [-6.319, 3.199, -15.538], [-7.607, -0.609, -15.564], [-6.533, -4.726, -14.482], [-2.671, -3.393, -14.484], [-5.197, -0.781, -14.415], [-9.093, -2.108, -14.4], [-3.942, -7.234, -14.401], [-1.312, 0.49, -14.394], [-6.494, 5.629, -14.358], [-3.919, 3.009, -14.337], [-7.789, 1.712, -14.312], [-6.03, -1.592, -13.817], [-7.32, -5.529, -13.795], [-3.464, -4.181, -13.771], [-7.304, 4.808, -13.748], [-4.714, -8.024, -13.692], [-9.892, -2.866, -13.671], [-2.09, -0.318, -13.69], [-4.715, 2.216, -13.676], [-8.587, 0.907, -13.638], [-7.45, -3.131, -12.801], [-3.595, -1.815, -12.789], [-8.774, 3.365, -12.694], [-4.932, -5.602, -12.717], [-10.091, -0.551, -12.586], [-7.484, 7.217, -12.566], [-2.251, 2.012, -12.562], [-4.878, 4.651, -12.529], [-6.159, 0.828, -12.482], [-5.758, -1.744, -10.935], [-4.014, 2.514, -10.352], [-7.603, 5.044, -10.296], [-7.64, -5.114, -10.262], [-3.938, -9.155, -10.248], [-3.725, -6.595, -10.225], [-7.649, 2.515, -10.218], [-7.873, -2.67, -10.019], [-3.864, -3.707, -9.678], [-3.927, -0.196, -9.514], [-5.79, -5.86, -8.953], [-9.548, -5.853, -8.982], [-5.876, -9.463, -8.973], [-1.73, -1.965, -8.939], [-9.529, 1.868, -8.893], [-5.793, 2.062, -8.892], [-9.784, -1.942, -8.849], [-6.081, -1.966, -8.607], [-1.824, 0.033, -7.564], [-9.704, -3.92, -7.571], [-9.575, -0.025, -7.492], [-5.807, -7.678, -7.461], [-1.885, -3.85, -7.464], [-5.695, 3.891, -7.451], [-5.84, 0.075, -7.422], [-5.757, -3.988, -7.417], [-3.837, -7.684, -6.149], [-3.813, -3.849, -6.101], [-3.813, -0.006, -6.165], [-7.756, -3.874, -6.164], [-7.726, 0.009, -6.074], [-7.648, 3.848, -6.127], [-3.836, -11.535, -6.111], [-3.831, 3.85, -6.071], [-3.846, -5.77, -4.76], [-3.846, -1.923, -4.76], [-3.846, 1.923, -4.76], [-7.693, -1.923, -4.76], [-7.693, 1.923, -4.76], [-7.693, 5.77, -4.76], [-3.846, -9.616, -4.76], [-7.693, -5.77, -4.76], [-9.616, -1.923, -3.4], [-1.923, -5.77, -3.4], [-1.923, -1.923, -3.4], [-5.77, -5.77, -3.4], [-5.77, -1.923, -3.4], [-5.77, 1.923, -3.4], [-9.616, -5.77, -3.4], [-5.77, -9.616, -3.4], [-9.616, 0.0, -2.04], [-1.923, -3.846, -2.04], [-1.923, 0.0, -2.04], [-5.77, -3.846, -2.04], [-5.77, 0.0, -2.04], [-5.77, 3.846, -2.04], [-9.616, -3.846, -2.04], [-5.77, -7.693, -2.04], [-7.693, -3.846, -0.68], [-7.693, 0.0, -0.68], [-7.693, 3.846, -0.68], [-3.846, -7.693, -0.68], [-3.846, -3.846, -0.68], [-3.846, 0.0, -0.68], [-3.846, 3.846, -0.68], [-3.846, -11.539, -0.68], [-7.693, -1.923, 0.68], [-7.693, 1.923, 0.68], [-7.693, 5.77, 0.68], [-3.846, -5.77, 0.68], [-3.846, -1.923, 0.68], [-3.846, 1.923, 0.68], [-7.693, -5.77, 0.68], [-3.846, -9.616, 0.68], [-5.77, -5.77, 2.04], [-5.77, -1.923, 2.04], [-5.77, 1.923, 2.04], [-9.616, -1.923, 2.04], [-9.616, 1.923, 2.04], [-1.923, -1.923, 2.04], [-5.77, -9.616, 2.04], [-5.77, 5.77, 2.04], [-5.77, -3.846, 3.4], [-5.77, 0.0, 3.4], [-5.77, 3.846, 3.4], [-9.616, 0.0, 3.4], [-1.923, -3.846, 3.4], [-1.923, 0.0, 3.4], [-5.77, -7.693, 3.4], [-9.616, -3.846, 3.4], [-3.846, -7.693, 4.76], [-3.846, -3.846, 4.76], [-3.846, 0.0, 4.76], [-7.693, -3.846, 4.76], [-7.693, 0.0, 4.76], [-7.693, 3.846, 4.76], [-3.846, -11.539, 4.76], [-7.693, -7.693, 4.76], [-3.785, -5.762, 6.108], [-3.932, -1.932, 6.124], [-3.894, 1.91, 6.153], [-7.708, -1.932, 6.137], [-7.697, 1.938, 6.164], [-7.675, 5.772, 6.054], [-3.843, -9.627, 6.169], [-7.611, -5.753, 6.077], [-5.717, 5.753, 7.325], [-1.929, -1.946, 7.327], [-5.682, -5.707, 7.442], [-1.965, 1.904, 7.519], [-5.794, 1.88, 7.566], [-5.856, -1.972, 7.562], [-1.927, -5.681, 7.563], [-9.587, -1.893, 7.578], [-5.703, 3.92, 8.757], [-1.975, -0.174, 8.798], [-5.822, -7.578, 8.836], [-9.483, -4.051, 8.872], [-5.956, -0.064, 8.931], [-1.922, -3.682, 8.877], [-5.679, -3.892, 8.986], [-9.667, 0.192, 9.047], [-3.789, -9.747, 9.642], [-3.924, -0.498, 10.051], [-7.576, 4.346, 10.078], [-7.654, 6.748, 10.116], [-7.703, -7.128, 10.146], [-7.607, -4.603, 10.254], [-4.093, -7.02, 10.297], [-3.766, -3.011, 10.265], [-7.829, -0.133, 10.442], [-5.13, -4.927, 12.355], [-6.406, -8.7, 12.476], [-7.789, -2.456, 12.539], [-6.459, 1.481, 12.525], [-1.424, -3.604, 12.524], [-9.028, -6.18, 12.554], [-2.52, -7.586, 12.553], [-3.889, -1.206, 12.746], [-3.951, -11.374, 12.839], [-6.587, -6.362, 13.555], [-2.824, -5.176, 13.558], [-4.024, 1.35, 13.583], [-6.651, 3.888, 13.623], [-5.443, -2.651, 13.647], [-9.208, -3.863, 13.702], [-7.829, 0.033, 13.707], [-4.075, -8.918, 13.706], [-1.545, -1.347, 13.749], [-7.384, -7.142, 14.262], [-7.453, 3.076, 14.266], [-3.582, -5.936, 14.3], [-4.817, 0.547, 14.271], [-6.205, -3.441, 14.352], [-8.646, -0.786, 14.328], [-4.87, -9.698, 14.4], [-9.989, -4.659, 14.407], [-2.351, -2.169, 14.423], [-5.031, 2.895, 15.476], [-3.835, -3.613, 15.544], [-6.305, -0.964, 15.507], [-8.891, 1.584, 15.503], [-7.668, 5.398, 15.532], [-5.071, -7.38, 15.537], [-7.659, -4.867, 15.561], [-2.504, 0.289, 15.536], [-10.138, -2.238, 15.568], [-5.298, -5.078, 16.887], [-2.714, 2.667, 16.841], [-2.677, -7.586, 16.846], [-3.994, -1.196, 16.846], [-0.129, 0.112, 16.846], [-7.797, -2.451, 16.84], [-1.427, -3.79, 16.858], [-5.28, 5.184, 16.863], [-6.524, 1.395, 16.801], [-6.092, -5.855, 17.537], [-3.494, 1.867, 17.482], [-3.468, -8.37, 17.494], [-4.765, -1.997, 17.494], [-0.916, -0.695, 17.471], [-8.585, -3.244, 17.488], [-2.226, -4.572, 17.495], [-6.073, 4.398, 17.499], [-7.3, 0.611, 17.47], [-2.414, -2.203, 18.732], [-3.71, -6.051, 18.768], [-7.556, 2.911, 18.748], [-4.973, -9.871, 18.731], [-8.791, -0.894, 18.739], [-4.987, 0.367, 18.745], [-10.097, -4.746, 18.72], [-6.266, -3.478, 18.765], [-7.581, -7.358, 18.771], [-3.906, -3.686, 20.011], [-5.205, -7.556, 20.006], [-9.043, 1.425, 20.021], [-2.62, 0.157, 19.973], [-10.303, -2.392, 19.99], [-6.469, -1.129, 20.026], [-7.759, 5.294, 19.98], [-7.778, -4.966, 20.004], [-5.229, 2.686, 20.02], [-4.706, -4.472, 20.644], [-5.992, -8.357, 20.638], [-9.815, 0.624, 20.663], [-3.4, -0.628, 20.631], [-11.097, -3.182, 20.622], [-7.254, -1.912, 20.679], [-8.532, 4.498, 20.629], [-8.571, -5.762, 20.63], [-6.006, 1.895, 20.679]]}}], "notes_on_the_results": {"notes": ["the chemical potentials given are in the middle of the range that the two crystals allow; the search could add or remove atoms at those, as if from a reservoir, and the interface energy includes what that gained; had the two crystals been their only source, with pure elements left over, the same cells would give about 0.6 J/m², or less if those elements reacted in turn", "at electron barriers under 0.11 eV the Fermi level is inside r²SCAN's own conduction band, whose electrons may hold the barrier up"]}, "run_times": ["structure search with the learned potential PET-MAD, 6 runs (116 to 248 atoms): 590 to 1,616 s each on 16 vCPUs (AMD EPYC).", "r²SCAN relaxation in our DFT code, 2 runs (116 to 248 atoms): 102 to 194 s each on 16 vCPUs (AMD EPYC, Intel Xeon).", "r²SCAN single point in our DFT code (116 atoms): 194 s on 16 vCPUs (Intel Xeon).", "r²SCAN single point in our DFT code (248 atoms): 221 s on 60 vCPUs (AMD EPYC)."]}